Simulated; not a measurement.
{"formula": "Ca2LaAlN", "space_group": "P4/mmm", "property": "magnetic ground state among collinear orders", "method": {"name": "r²SCAN", "program": "dft", "known_error": "On metals with no moment on V to Ni or in an f shell in our tests, it told rightly whether a magnet has a net moment or is an antiferromagnet in 4 of 7, gave moments to 7 of 18 that have no magnetic order, and made weak magnets' moments several times too large. Its competing phases and elements may have used any of our builds. Put on one zero, their energies agreed within 0.13 meV per atom in nine of ten, but about one magnetic run in fifty ended in another state."}, "notes": ["The moments are spins alone, and a site's is that within a sphere whose radius is about 0.4 of its atom's shortest bond."], "caution": "Some of these results are doubtful; see the notes after them.", "values": {"magnetic_order": "ferromagnetic", "kind_of_order_is_decided_in_this_method": false, "net_moment_μB_per_formula_unit": 0.63, "magnetisation_T": 0.06, "site_moments_μB": {"La": 0.03, "Al": 0.21}, "spin_polarisation_at_fermi_level_percent": -51, "list_of_orders": [{"order": "spins opposed in all of the Al–Al pairs at 4.95 Å", "energy_meV_per_magnetic_atom": -11.5}, {"order": "spins opposed in half of the Al–Al pairs at 4.95 Å", "energy_meV_per_magnetic_atom": -11.4}, {"order": "parallel spins (0.1 μB on Al)", "energy_meV_per_magnetic_atom": -7.1}, {"order": "no moments", "energy_meV_per_magnetic_atom": 0}]}, "structure": {"cell": {"a": 4.928, "c": 5.042}, "sites": [["Ca", "2e", 0, 0.5, 0.5], ["La", "1a", 0, 0, 0], ["Al", "1c", 0.5, 0.5, 0], ["N", "1b", 0, 0, 0.5]], "relaxed_in": "r²SCAN", "starting_structure": "a calculated one from the Alexandria database"}, "ground_state": {"method": "r²SCAN", "program": "dft", "energy_above_hull_meV_per_atom": 19}, "notes_on_the_results": {"notes": ["By their coarse meshes of k-points, the list's energies can be several meV off.", "The polarisation is averaged over about 0.1 eV, and is negative since it favours the minority spin.", "The magnetic order is undecided, since the lowest states are too close to rank with confidence. One of them has opposed spins and no net moment, and the values are for another. DFT often gives a metal weak moments that the real one lacks, so this one's may not be real.", "This is the lowest state found from seven collinear starts. The list's distances and energies, per Al, are from rougher runs with fewer k-points, on the structure relaxed from parallel spins. With the two compared states relaxed and with the full k-points, the best other state (spins opposed in half of the pairs at 4.95 Å) lies 3.3 meV per Al higher."]}}